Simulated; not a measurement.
{"formula": "BiMg2VO6", "space_group": "Pnma", "property": "relaxed structure and ground state", "method": {"name": "RPBE", "program": "dft", "in_general": "The crystal is relaxed with density functional theory in a plane-wave PAW code, using RPBE, a GGA functional, with spin. DFT starts from a learned potential's guess (PET-MAD or PET-OMat) where that lies near the starting structure, and from the starting structure too where the guess goes far. A few collinear magnetic orders are tried wherever a moment survives, and the relaxation keeps the starting symmetry unless such an order lowers it. All this is at 0 K, for perfectly ordered crystals, without zero-point energy, spin–orbit coupling, a Hubbard U or long-range dispersion forces.", "caveats": ["Spin–orbit coupling, which is left out, may narrow this gap. In our tests on 266 insulators with bismuth, pooled over methods from PBE and r²SCAN to hybrids and G₀W₀, it took 0.45 eV off the gap in the median, and up to 1.7."]}, "values": {"volume_Å3_per_atom": 14.34, "density_g_per_cm3": 4.68, "formation_energy_eV_per_atom": -2.159, "band_gap_eV": 3.27, "least_direct_gap_eV": 3.3, "magnetic_order": "none"}, "structure": {"cell": {"a": 12.734, "b": 5.563, "c": 8.098}, "sites": [["Bi", "4c", 0.0876, 0.25, 0.0079], ["Mg", "4c", 0.4051, 0.25, 0.1884], ["Mg", "4c", 0.4107, 0.25, 0.803], ["V", "4c", 0.1994, 0.25, 0.4874], ["O", "4c", 0.2659, 0.25, 0.3057], ["O", "4c", 0.2867, 0.25, 0.6466], ["O", "8d", 0.0046, 0.5013, 0.8289], ["O", "8d", 0.1199, 0.5082, 0.495]], "relaxed_in": "RPBE", "starting_structure": "a calculated one from the Materials Project", "before_relaxation": {"space_group": "Pnma", "cell": {"a": 12.492, "b": 5.525, "c": 8.015}, "sites": [["Bi", "4c", 0.0907, 0.25, 0.0127], ["Mg", "4c", 0.4052, 0.25, 0.1878], ["Mg", "4c", 0.4153, 0.25, 0.8012], ["V", "4c", 0.1984, 0.25, 0.4813], ["O", "4c", 0.2592, 0.25, 0.2892], ["O", "4c", 0.2935, 0.25, 0.6366], ["O", "8d", 0.0074, 0.5021, 0.8287], ["O", "8d", 0.1173, 0.5103, 0.4934]]}}, "notes_on_the_results": {"notes": ["Relaxed BiMg₂VO₆: space group Pnma, 40 atoms in the primitive cell, 14.34 Å³ per atom, 4.68 g/cm³", "Neighbours: Bi has 4 O (2 at 2.24 and 2 at 2.27 Å) [BiO₄, all to one side, with angles of 76 and 121°]. Mg1 and Mg2 have 5 O at 2.01 to 2.13 Å [MgO₅ square pyramid]. V has 4 O (2 at 1.70 and 2 at 1.76 Å) [VO₄ tetrahedron]. O1 and O2 have 1 V at 1.70 Å and 1 Mg at 2.01 to 2.02 Å. O3 has 2 Mg at 2.13 Å and 2 Bi at 2.24 and 2.27 Å. O4 has 1 V at 1.76 Å and 2 Mg at 2.09 Å. The shortest Mg–Mg distance is 3.12 Å, Bi–Mg 3.38 Å, Mg–V 3.45 Å, Bi–Bi 3.57 Å and Bi–V 3.89 Å.", "Formation energy: −2.159 eV per atom, from rhombohedral Bi (space group R-3m), hcp Mg (space group P6_3/mmc), bcc V (space group Im-3m) and O₂ molecules.", "Magnetism: no moments survive from a start with parallel spins.", "Band gap (RPBE): 3.27 eV, indirect, from Γ to the zone-boundary point k = (0, 0, 0.5). The least direct gap is 3.30 eV, at the zone-boundary point k = (0, 0, 0.5). Spin–orbit coupling, which is left out, may narrow this gap. In our tests on 266 insulators with bismuth, pooled over methods from PBE and r²SCAN to hybrids and G₀W₀, it took 0.45 eV off the gap in the median, and up to 1.7. Here k is in the reciprocal axes of the conventional cell."]}, "run_times": {"this_calculation": ["The learned potential PET-OMat, first guess at the structure, which DFT may not use (40 atoms): 9 s on 4 vCPUs (AMD EPYC).", "RPBE single point (40 atoms, 24 k-points, spin-polarised): 36 s on 4 vCPUs (AMD EPYC).", "RPBE single point (40 atoms, 105 k-points): 11 s on 16 vCPUs (AMD EPYC).", "RPBE relaxation (40 atoms, 24 k-points, 7 steps): 18 s on 16 vCPUs (Intel Xeon).", "RPBE single point with band energies, 2 runs (40 atoms, 16 k-points): 7 s (bands at 15 k-points) and 17 s (bands at 59 k-points) on 16 vCPUs (AMD EPYC).", "RPBE single point with band energies (40 atoms, 16 k-points, bands at 11 k-points): 21 s on 4 vCPUs (AMD EPYC).", "Together these used 19 vCPU-minutes."]}}